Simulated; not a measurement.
{"formula": "MoZn7", "space_group": "Fm-3m", "property": "phonon spectrum", "method": {"name": "harmonic phonons by finite displacements in r²SCAN", "program": "The DFT code for the forces and phonopy 4.13 for the interpolation, with our own scripts for the force constants and sums", "known_error": "In our tests on crystals that r²SCAN makes metals without moments, the entropy at 298 K was typically 2% from the measured one and at worst 13% too low (13 crystals), the highest optical frequency at Γ, without any longitudinal shift, typically 4% and at worst 14% (14), and the zone's boundary wasn't tested."}, "notes": ["The force constants are from frozen waves at 3 distinct wavevectors, on a superlattice that is at least 10 Å across.", "The electrons are smeared by 0.15 eV, which weakens any anomaly that comes from the Fermi surface.", "The sums over the modes are given whether or not the crystal survives to each temperature, and leave out anharmonicity, thermal expansion and the electrons' part.", "The k-points can move a metal's low modes far: in our tests a denser mesh raised one by half in one metal, and made a large imaginary one real in another.", "An instability that the Fermi surface causes between the calculated wavevectors could be missed, as could a weak one to a uniform strain.", "The Debye temperature is that of a Debye spectrum with the same mean frequency, and can lie far from the usual one, which rests on the sound waves.", "The dispersion's lines are in the reciprocal axes of the conventional cell, and run from Γ up to the wave that doubles the primitive cell. A point with * is interpolated, which is least sure for the lowest branches, and can make a real mode imaginary."], "values": {"has_imaginary_modes": false, "highest_frequency_cm-1": 244, "optical_frequencies_at_gamma_cm-1": [49, 49, 49, 98, 98, 108, 108, 108, 143, 143, 143, 146, 146, 146, 198, 198, 198, 212, 244, 244, 244], "frequencies_at_zone_boundary_cm-1": {"L": [54, 54, 73, 73, 106, 110, 110, 111, 127, 127, 139, 139, 143, 150, 156, 156, 165, 188, 188, 188, 200, 203, 239, 239], "X": [55, 55, 96, 96, 100, 105, 113, 119, 119, 129, 138, 138, 141, 160, 163, 163, 165, 175, 178, 178, 178, 204, 224, 224]}, "dispersion_cm-1": {"(ζ, 0, 0)": {"ζ = 0": [0, 0, 0, 49, 49, 49, 98, 98, 108, 108, 108, 143, 143, 143, 146, 146, 146, 198, 198, 198, 212, 244, 244, 244], "ζ = 1/4*": [31, 31, 46, 56, 56, 69, 98, 101, 109, 109, 109, 144, 144, 144, 148, 149, 149, 195, 195, 196, 208, 242, 243, 243], "ζ = 1/2*": [50, 50, 70, 70, 80, 99, 104, 109, 111, 114, 114, 140, 140, 146, 153, 159, 159, 187, 187, 190, 198, 232, 237, 237], "ζ = 3/4*": [55, 55, 85, 85, 99, 100, 112, 122, 122, 122, 132, 134, 134, 154, 158, 167, 167, 177, 177, 181, 185, 216, 229, 229], "ζ = 1": [55, 55, 96, 96, 100, 105, 113, 119, 119, 129, 138, 138, 141, 160, 163, 163, 165, 175, 178, 178, 178, 204, 224, 224]}, "(ζ, ζ, 0)": {"ζ = 0": [0, 0, 0, 49, 49, 49, 98, 98, 108, 108, 108, 143, 143, 143, 146, 146, 146, 198, 198, 198, 212, 244, 244, 244], "ζ = 1/4*": [29, 41, 64, 66, 67, 80, 100, 101, 109, 111, 113, 142, 146, 146, 147, 149, 156, 192, 193, 194, 205, 238, 241, 243], "ζ = 1/2*": [43, 64, 84, 89, 89, 100, 107, 113, 121, 124, 135, 136, 143, 151, 154, 157, 175, 181, 185, 186, 189, 222, 229, 238], "ζ = 3/4*": [52, 71, 81, 97, 98, 108, 111, 117, 125, 129, 135, 146, 148, 150, 154, 171, 172, 173, 174, 176, 198, 203, 218, 229], "ζ = 1": [55, 55, 96, 96, 100, 105, 113, 119, 119, 129, 138, 138, 141, 160, 163, 163, 165, 175, 178, 178, 178, 204, 224, 224]}, "(ζ, ζ, ζ)": {"ζ = 0": [0, 0, 0, 49, 49, 49, 98, 98, 108, 108, 108, 143, 143, 143, 146, 146, 146, 198, 198, 198, 212, 244, 244, 244], "ζ = 1/8*": [22, 22, 46, 56, 56, 64, 99, 99, 108, 109, 109, 143, 143, 146, 147, 148, 148, 196, 196, 196, 209, 242, 244, 244], "ζ = 1/4*": [38, 38, 68, 68, 79, 97, 102, 102, 109, 114, 114, 142, 142, 145, 153, 153, 158, 190, 192, 192, 202, 233, 242, 242], "ζ = 3/8*": [49, 49, 73, 73, 99, 107, 107, 110, 123, 123, 130, 140, 140, 144, 156, 156, 174, 182, 188, 188, 194, 220, 240, 240], "ζ = 1/2": [54, 54, 73, 73, 106, 110, 110, 111, 127, 127, 139, 139, 143, 150, 156, 156, 165, 188, 188, 188, 200, 203, 239, 239]}}, "density_of_states": {"bin_width_cm-1": 20, "percent_of_modes": [0, 1, 6, 6, 8, 15, 12, 16, 11, 12, 4, 8, 1]}, "mean_frequency_cm-1": 142, "mean_frequency_by_element_cm-1": {"Mo": 180, "Zn": 136}, "debye_temperature_of_the_mean_frequency_K": 272, "widest_gap_cm-1": 0, "zero_point_energy_meV_per_atom": 26.3, "vibrational_free_energy_meV_per_atom": {"50 K": 26, "100 K": 21, "200 K": -1, "298 K": -34, "600 K": -179, "1000 K": -431}, "vibrational_entropy_J_per_K_mol_atoms": {"50 K": 4.1, "100 K": 13.3, "200 K": 27.6, "298 K": 36.9, "600 K": 53.9, "1000 K": 66.6}, "isochoric_heat_capacity_J_per_K_mol_atoms": {"50 K": 8.6, "100 K": 17.7, "200 K": 22.7, "298 K": 23.9, "600 K": 24.7, "1000 K": 24.8}, "isochoric_specific_heat_at_298_K_J_per_g_K": 0.345, "mean_on_site_force_constant_N_per_m": {"Mo": 200, "Zn": 80}, "rms_displacement_along_one_axis_at_298_K_Å": {"Mo": 0.066, "Zn": 0.103}, "rms_displacement_along_one_axis_at_0_K_Å": {"Mo": 0.034, "Zn": 0.047}}, "structure": {"cell": {"a": 7.703}, "sites": [["Mo", "4a", 0, 0, 0], ["Zn", "4b", 0.5, 0.5, 0.5], ["Zn", "24d", 0, 0.25, 0.25]], "relaxed_in": "r²SCAN", "starting_structure": "a calculated one from the Materials Project"}, "ground_state": {"method": "r²SCAN", "program": "dft", "energy_above_hull_meV_per_atom": 23, "magnetic_order": "none"}, "notes_on_the_results": {"notes": ["The zone's boundary is listed only where a wave doubles the cell. The softest mode there has 100% of its kinetic energy on Zn, and moves the atoms mostly across the wavevector. Zn moves furthest.", "The spectrum has no gap wider than 6 cm⁻¹."]}, "run_times": {"this_property": ["r²SCAN single point (8 atoms, 10×10×10 k-mesh): 12 s on 4 vCPUs (AMD EPYC).", "r²SCAN single point, 10 runs: from 28 s (8 atoms, 10×10×10 k-mesh) to 78 s (16 atoms, 500 k-points) on 16 vCPUs (AMD EPYC), summing to 9.1 min.", "phonopy, phonon spectrum and thermal properties from given force constants (8 atoms): 2 s on 4 vCPUs (AMD EPYC).", "phonopy, phonon density of states from given force constants (8 atoms): 2 s on 4 vCPUs (AMD EPYC).", "phonopy, phonon dispersion from given force constants (8 atoms): 2 s on 4 vCPUs (AMD EPYC).", "Together these used 2.4 vCPU-hours."]}}